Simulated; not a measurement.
{"formula": "La6Ga2C", "space_group": "P2_1/c", "property": "relaxed structure and formation energy", "method": {"name": "r²SCAN", "program": "dft", "known_error": "On alloys and other crystals with few anions or none in our tests, it missed measured formation enthalpies by 0.05 eV per atom and volumes by 1.5% on average. Its competing phases and elements may have used any of our builds. Put on one zero, their energies agreed within 0.13 meV per atom in nine of ten, but about one magnetic run in fifty ended in another state."}, "notes": ["The hull is built from a list of measured and predicted phases of these elements, in the same method. Most of those were relaxed by a learned potential and then loosely by DFT, which in a few left the potential's cell as it was.", "The states at the Fermi level are averaged over about 0.1 eV.", "A label such as La1 counts that element's sites, in the structure's order.", "Our list of phases has no other structure of this formula, so none was compared."], "caution": "Some of these results are doubtful; see the notes after them.", "structure": {"cell": {"a": 7.053, "b": 9.336, "c": 9.673, "beta": 122.58}, "sites": [["La", "4e", 0.179, 0.0432, 0.313], ["La", "4e", 0.1727, 0.7457, 0.0607], ["La", "4e", 0.3613, 0.1161, 0.0373], ["Ga", "4e", 0.3014, 0.1073, 0.6897], ["C", "2a", 0, 0, 0]], "relaxed_in": "r²SCAN", "before_relaxation": {"source": "a calculated one from the Alexandria database", "space_group": "P2_1/c", "cell": {"a": 6.662, "b": 8.575, "c": 11.218, "beta": 121.33}, "sites": [["La", "4e", 0.1461, 0.041, 0.2567], ["La", "4e", 0.1827, 0.7169, 0.056], ["La", "4e", 0.3807, 0.1442, 0.0519], ["Ga", "4e", 0.3004, 0.1119, 0.7334], ["C", "2a", 0, 0, 0]]}}, "values": {"formation_energy_eV_per_atom": -0.39, "energy_above_hull_meV_per_atom": 16, "cohesive_energy_eV_per_atom": 4.49, "band_gap_eV": 0.0, "states_at_fermi_level_per_eV_per_atom": 0.86, "unenhanced_sommerfeld_coefficient_mJ_per_K2_per_mol_of_atoms": 2.03, "density_g_per_cm3": 6.09, "volume_Å3_per_atom": 29.82, "magnetic_order": "none", "kind_of_order_is_decided_in_this_method": false, "dimensions_of_bonding": 3, "is_polar": false, "nearest_neighbours_Å": {"La–C": 2.59, "La–Ga": 3.11}, "neighbours": {"La1": "1 C at 2.61 Å, 4 Ga at 3.31 to 3.94 Å and 7 La at 3.60 to 3.80 Å", "La2": "1 C at 2.59 Å, 3 Ga (1 at 3.16, 1 at 3.44 and 1 at 3.47 Å) and 7 La at 3.59 to 3.80 Å", "La3": "1 C at 2.61 Å, 3 Ga (1 at 3.11, 1 at 3.16 and 1 at 3.20 Å) and 7 La at 3.25 to 3.78 Å", "Ga": "10 La at 3.11 to 3.94 Å", "C": "6 La (2 at 2.59 and 4 at 2.61 Å) [CLa₆ octahedron]"}, "lowest_mixture_of_other_formulas": [{"formula": "La5Ga3", "space_group": "P4/ncc", "share_of_atoms": 0.444, "formation_energy_eV_per_atom": -0.557, "structure_is_from": "the Materials Project"}, {"formula": "La2C", "space_group": "R-3m", "share_of_atoms": 0.333, "formation_energy_eV_per_atom": -0.223, "structure_is_by_analogy": true}, {"formula": "La3Ga", "space_group": "P2_1/c", "share_of_atoms": 0.222, "formation_energy_eV_per_atom": -0.38, "structure_is_from": "our own calculations"}], "energy_above_that_mixture_meV_per_atom": 16}, "notes_on_the_results": {"notes": ["DFT reaches this structure both by itself and after a learned potential has taken the relaxation's first steps. No distortion of lower symmetry was looked for, except any that an order of spins or orbitals brings, so the crystal may be unstable against one.", "The crystal's relaxation moved far from the starting structure.", "The formation energy is relative to double hcp La, α-Ga and graphite.", "No lower state came from starting with parallel spins. A rougher run with a net moment of 2 μB held in the primitive cell lay 10.5 meV per atom lower, so a state with moments probably lies lower. In the run that had moments, the largest on an atom was 0.05 μB."]}, "run_times": {"relaxation_and_ground_state": ["The learned potential PET-MAD, first guess at the structure, which DFT may not use (18 atoms): 18 s on 4 vCPUs (AMD EPYC).", "r²SCAN single point, 2 runs (18 atoms, 24 k-points, spin-polarised): 2.1 to 2.3 min each on 4 vCPUs (Intel Xeon).", "r²SCAN single point, 25 runs (18 atoms): from 11 s (72 k-points, light settings) to 2.0 min (60 k-points, spin-polarised, light settings) on 16 vCPUs, summing to 20 min.", "r²SCAN relaxation, 8 runs (18 atoms): from 10 s (72 k-points, 2 steps) to 6.9 min (72 k-points, spin-polarised, 15 steps) on 16 vCPUs, summing to 20 min.", "r²SCAN single point with band energies (18 atoms, 90 k-points, bands at 150 k-points): 48 s on 16 vCPUs (AMD EPYC).", "Together these used 11 vCPU-hours."]}}